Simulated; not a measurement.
{"formula": "C12H10Cl2HgN2O4", "space_group": "P-1", "property": "Seebeck coefficient against doping and temperature", "of": {"carriers": "holes"}, "method": {"name": "Boltzmann equation at a constant relaxation time, on HSE06's bands with spin–orbit coupling, as our own script fitted them to its levels and r²SCAN's", "program": "The DFT code and BoltzTraP2 26.3.1", "known_error": "In our only tests with gaps over 1 eV in r²SCAN, on three oxides and TiCoSb, whose gaps reach 2.2 eV, it fell short of all 14 measured coefficients, typically by a third. Our checks add no k-points between the lines that a note describes, so a value can occasionally be off by several times what they show, above all where many bands cross near an edge, as in a supercell."}, "notes": ["Each mass is that of one parabolic band with as many holes and the same conductivity or Seebeck coefficient.", "While one sign of carrier conducts, the coefficient depends on how the relaxation time changes with energy, and not on its length. The second set of values has scattering in proportion to the density of states, which in doped crystals missed measurements by more, nearly always falling short, and sometimes had the wrong sign.", "The highest power factor is sought among the dopings of 10¹⁷ to 10²¹ per cm³ that give the coefficient the carriers' own sign, and leave the Fermi level within 0.5 eV of the gap.", "Doping only moves the Fermi level in the static crystal's bands, which is crude at 10²¹ per cm³. Phonon drag and polarons are left out, and whether the crystal can be so doped or so heated isn't calculated.", "The remaining notes are on the crystal's structure and ground state.", "The gap in r²SCAN+rVV10 is typically 20 to 30% too narrow, by our tests."], "caution": "Some of these results are doubtful; see the notes after them.", "values": {"net_doping_per_cm3": [1e+18, 1e+19, 1e+20, 1e+21], "seebeck_coefficient_microvolt_per_K": {"300 K": [644, 445, 244, 30], "600 K": [678, 479, 279, 77], "900 K": [706, 507, 308, 111]}, "seebeck_coefficient_with_scattering_by_density_of_states_microvolt_per_K": {"300 K": [680, 481, 278, 17], "600 K": [685, 486, 284, 43], "900 K": [692, 494, 293, 72]}, "seebeck_coefficient_by_axis_microvolt_per_K": {"best conducting": {"300 K": [644, 445, 244, 27], "600 K": [675, 477, 276, 69], "900 K": [700, 502, 302, 101]}, "second": {"300 K": [null, null, null, null], "600 K": [null, null, null, 283], "900 K": [894, 695, 494, 268]}, "third": {"300 K": [null, null, null, null], "600 K": [null, null, null, null], "900 K": [null, null, null, null]}}, "conductivity_over_relaxation_time_1e18_per_ohm_m_s": {"300 K": [0.014, 0.14, 1.4, 12], "600 K": [0.013, 0.13, 1.3, 10], "900 K": [0.011, 0.11, 1.0, 8.2]}, "conductivity_over_relaxation_time_by_axis_1e18_per_ohm_m_s": {"best conducting": {"300 K": [0.043, 0.43, 4.3, 36], "600 K": [0.038, 0.38, 3.8, 30], "900 K": [0.031, 0.31, 3.0, 23]}, "second": {"300 K": [null, null, null, null], "600 K": [null, null, null, 1.0], "900 K": [0.00093, 0.0094, 0.098, 1.4]}, "third": {"300 K": [null, null, null, null], "600 K": [null, null, null, null], "900 K": [null, null, null, null]}}, "fermi_level_below_the_valence_band_top_eV": {"300 K": [-0.15, -0.09, -0.03, 0.12], "600 K": [-0.33, -0.21, -0.08, 0.1], "900 K": [-0.52, -0.34, -0.16, 0.06]}, "conductivity_mass_in_electron_masses": {"300 K": [2.0, 2.0, 2.0, 2.3], "600 K": [2.2, 2.2, 2.2, 2.7], "900 K": [2.7, 2.7, 2.7, 3.4]}, "seebeck_mass_in_electron_masses": {"300 K": [3.2, 3.2, 3.0, 0.99], "600 K": [2.1, 2.1, 2.0, 1.3], "900 K": [1.7, 1.7, 1.7, 1.4]}, "highest_power_factor_over_relaxation_time_1e10_W_per_m_K2_s": {"300 K": 9.3, "600 K": 12, "900 K": 14}, "doping_at_that_power_factor_per_cm3": {"300 K": 2e+20, "600 K": 3e+20, "900 K": 4e+20}, "seebeck_coefficient_at_that_power_factor_microvolt_per_K": {"300 K": 188, "600 K": 190, "900 K": 192}, "gap_of_these_bands_eV": 3.32}, "structure": {"cell": {"a": 3.726, "b": 6.483, "c": 14.311, "alpha": 98.81, "beta": 96.02, "gamma": 96.58}, "sites": [["N", "2i", 0.063, 0.22, 0.1547], ["H", "2i", 0.0647, 0.5219, 0.4089], ["H", "2i", 0.1355, 0.5282, 0.8958], ["H", "2i", 0.1411, 0.3217, 0.7345], ["H", "2i", 0.2606, -0.0189, 0.2154], ["H", "2i", 0.388, 0.1484, 0.536], ["Hg", "1a", 0, 0, 0], ["C", "2i", 0.0641, 0.4381, 0.3373], ["C", "2i", 0.0455, 0.5891, 0.8322], ["C", "2i", 0.0484, 0.475, 0.7417], ["C", "2i", 0.1728, 0.1354, 0.2299], ["C", "2i", 0.1786, 0.2391, 0.3228], ["C", "2i", 0.3113, 0.1338, 0.4012], ["O", "2i", 0.2777, 0.2293, 0.4871], ["O", "2i", 0.4463, 0.9683, 0.386], ["Cl", "2i", 0.4667, 0.7672, 0.0681]], "relaxed_in": "r²SCAN+rVV10", "starting_structure": "a measured one from the Crystallography Open Database"}, "ground_state": {"method": "r²SCAN+rVV10", "program": "dft", "energy_above_hull_meV_per_atom": 214, "magnetic_order": "none"}, "notes_on_the_results": {"notes": ["The bands are r²SCAN's, corrected by a fit to HSE06's own levels at 40 k-points. Near the edges the fit misses a point that is left out of it by about 4 meV, on average.", "The bands have a gap of 3.32 eV, against a gap of 2.40 eV in r²SCAN with spin–orbit coupling.", "The sums count the calculated bands' states within 1.2 eV of the band edges, with BoltzTraP2's limit on the Fermi function's argument (fd._FD_XMAX) set to 60. For the second set, our script finds the mean squared velocity at each energy in bins of 0.005 meV, on up to eight randomly shifted k-meshes.", "BoltzTraP2 interpolated the bands from 987 k-points that symmetry leaves distinct, and misses further points near the edges by about 1 meV. The crystal's lattice planes lie up to 14.0 Å apart, so each k-point near a band edge was put on a line of 16 across the zone, at right angles to those planes. As a check, the sums were repeated with lines of half as many, and with a Fourier series that is smoother from one line to the next, each time with other random shifts. That changes the given tables of Seebeck coefficients and conductivities by 5% or less, with a coefficient's size taken as at least 86 μV/K and at most 500. Any that it changes by over 5%, or doesn't give, is null, as is an axis's coefficient wherever its conductivity is. So is any mass or power factor that rests on one, or itself changes by over 10%, or whose best doping isn't settled. The values along an axis are null wherever it conducts under 2% as well as the best, since the fit's errors of a few meV can exceed the bands' own dispersion along it.", "The values without an axis are for grains of all orientations side by side. In so low a symmetry the axes are the conductivity's principal ones, which are found anew at each doping and temperature. It can conduct under 5% as well along the second and along the third as it does at best, so the coefficient there is of little use.", "The remaining notes are on the crystal's structure and ground state.", "Its volume ends 7% smaller than in the measured structure from which it began. The calculation leaves out thermal and zero-point expansion."]}, "run_times": {"this_property": ["r²SCAN single point, 2 runs (31 atoms): 7 s (30 k-points) and 15 s (140 k-points) on 16 vCPUs (AMD EPYC).", "r²SCAN single point with band energies, 2 runs (31 atoms, 30 k-points): 8 s (bands at 14 k-points) and 18 s (bands at 149 k-points) on 16 vCPUs (AMD EPYC).", "r²SCAN+SOC single point with band energies, 4 runs (31 atoms, 30 k-points): from 52 s (bands at 10 k-points) to 1.9 min (bands at 71 k-points) on 16 vCPUs (Intel Xeon), summing to 5.1 min.", "Gaussian-process model of a hybrid's correction to the bands, 3 runs: 1 s each on 4 vCPUs (Intel Xeon), summing to 3 s.", "HSE06+SOC single point with band energies, 2 runs (31 atoms, 18 k-points, light settings): 91 s (bands at 12 k-points) and 2.1 min (bands at 18 k-points) on 32 vCPUs (Intel Xeon).", "r²SCAN+SOC single point with band energies, 7 runs (31 atoms, 30 k-points, bands at 116 k-points): 50 s to 4.7 min each on 16 vCPUs (Intel Xeon), summing to 18 min.", "BoltzTraP2, band interpolation and Boltzmann transport, 3 runs (31 atoms, 8 bands): from 14 s (495 irreducible k-points) to 52 s (987 irreducible k-points) on 4 vCPUs (AMD EPYC), summing to 1.8 min.", "Together these used 8.5 vCPU-hours."]}}